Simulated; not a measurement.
{"formula": "AuSn2Bi", "space_group": "Cmcm", "property": "band gap", "method": {"name": "HSE06, without phonons or spin–orbit coupling, but for the values that name the coupling", "program": "dft", "known_error": "In our tests HSE06 closed several narrow gaps, of up to 0.3 eV, and an optical one of 0.75 eV. A zero can also be false where the real crystal has a lower symmetry."}, "values": {"band_gap_eV": 0.0, "band_gap_with_spin_orbit_eV": 0.0}, "structure": {"cell": {"a": 3.344, "b": 28.496, "c": 4.622}, "sites": [["Au", "4c", 0, 0.1898, 0.25], ["Sn", "4c", 0, 0.2882, 0.25], ["Sn", "4c", 0, 0.6116, 0.25], ["Bi", "4c", 0, 0.4538, 0.25]], "relaxed_in": "r²SCAN+rVV10", "starting_structure": "a calculated one from the Alexandria database"}, "ground_state": {"method": "r²SCAN+rVV10", "program": "dft", "energy_above_hull_meV_per_atom": 74, "band_gap_eV": 0.0, "band_gap_with_spin_orbit_eV": 0.0, "magnetic_order": "none"}, "notes_on_the_results": {"notes": ["When HSE06 is made self-consistent with spin–orbit coupling, there is still no gap."]}, "run_times": {"this_property": ["HSE06 single point with band energies (8 atoms, 100 k-points, bands at 7 k-points): 32 s on 16 vCPUs (AMD EPYC).", "r²SCAN+SOC single point with band energies (8 atoms, 120 k-points, with a search for the band edges over many further k-points): 22 s on 16 vCPUs (AMD EPYC).", "HSE06+SOC single point with band energies (8 atoms, 100 k-points, bands at 5 k-points): 2.9 min on 32 vCPUs (AMD EPYC).", "r²SCAN single point, 2 runs (8 atoms): 10 s (80 k-points) and 27 s (495 k-points) on 4 vCPUs (AMD EPYC).", "r²SCAN single point with band energies (8 atoms, 336 k-points, bands at 179 k-points): 12 s on 16 vCPUs (AMD EPYC).", "Together these used 1.9 vCPU-hours."]}}